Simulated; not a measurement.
{"formula": "RbK3Cd2Pb2", "space_group": "Pm", "property": "refractive index and optical absorption", "method": {"name": "r²SCAN with spin–orbit coupling, by independent particles, with the shift that would give HSE06's gap without the coupling, and without excitons, local fields or phonons", "program": "dft", "known_error": "In our tests it missed 15 measured gaps of compounds of Tl, Pb or Bi by 0.4 eV on average, mostly too low, and eight refractive indices were 4% too high."}, "notes": ["Each transition is smeared by 0.1 eV, which limits how well an onset is placed.", "The remaining notes are on the crystal's structure and ground state.", "The ground state's two gaps alone don't show whether spin–orbit coupling has inverted the bands.", "Without spin–orbit coupling, the gap in r²SCAN of a compound of Pb, Bi or Po can be far wider than the real one, as it is in PbTe and Bi₂Te₃."], "caution": "Some of these results are doubtful; see the notes after them.", "values": {"refractive_index_at_long_wavelengths": 3.72, "electronic_permittivity": 13.9, "refractive_index_at_589_nm": 3.15, "refractive_index_at_589_nm_by_polarisation": {"at 52° from c": 3.68, "along b": 3.42, "at 38° from a": 2.21}, "birefringence_at_long_wavelengths": 0.894, "birefringence_at_589_nm": 1.465, "abbe_number": null, "onset_of_direct_absorption_at_1_per_μm_eV": 0.6, "onset_above_band_gap_eV": 0.26, "onset_of_direct_absorption_at_10_per_μm_eV": 1.23, "direct_absorption_at_589_nm_per_μm": 69, "efficiency_of_an_ideal_solar_cell_0.5_μm_thick_by_direct_absorption_percent": 6.4}, "structure": {"cell": {"a": 6.995, "b": 6.573, "c": 7.16, "beta": 104.21}, "sites": [["Rb", "1a", 0, 0, 0], ["K", "1a", 0.3481, 0, 0.6565], ["K", "1b", 0.0643, 0.5, 0.3601], ["K", "1b", 0.7126, 0.5, 0.6995], ["Cd", "2c", 0.5348, 0.2501, 0.1783], ["Pb", "1a", 0.7941, 0, 0.4548], ["Pb", "1b", 0.2682, 0.5, 0.9085]], "relaxed_in": "r²SCAN", "starting_structure": "a calculated one from the Open Quantum Materials Database"}, "ground_state": {"method": "r²SCAN", "program": "dft", "energy_above_hull_meV_per_atom": 3, "magnetic_order": "none"}, "notes_on_the_results": {"notes": ["Every transition is moved up by 0.10 eV, which without the coupling would make the least direct gap 0.52 eV, as in HSE06. The coupling widens r²SCAN's least direct gap by 0.09 eV, to 0.51 eV, which the shift makes 0.60 eV. It widens r²SCAN's band gap by 0.08 eV, and the same change turns the 0.26 eV in HSE06 into 0.35 eV.", "Some polarisation reaches 1 per μm at 0.60 eV, and at 0.76 eV all of them do, a spread of 0.15 eV. The first polarisation lies at 35° from c and the last at 47° from a, 88° apart.", "Up to 8 eV, the mean ε₂, smoothed by 0.1 eV, has a peak of 22 at 2.0 eV.", "Light of 589 nm lies above the direct gap, so the index there is the real part of a complex one, which we haven't tested and which can change fast with the wavelength. The mean index doesn't rise from 656 nm to 486, where it is 4.05 and 2.14, so it has no Abbe number.", "Sunlight (AM1.5G) offers 67.8 mA/cm² above the band gap of 0.35 eV, of which a film 500 nm thick on a mirror, with no reflection at its front, absorbs 61.4 by direct transitions. With only the radiative loss of a perfect absorber with that gap, a film's efficiency would be 6.4%.", "Without the coupling, by the same functional and shift, absorption would reach 1 per μm at 0.57 eV, which is 0.31 eV above its band gap of 0.26 eV; the spread between polarisations would be 0.30 eV; at 589 nm the absorption would be 79 per μm and the index 3.11; a film's efficiency would be 3.2%.", "The coupling could be strong enough here to have inverted the bands, which this crystal's symmetry wouldn't show. If it has, this isn't an ordinary insulator's spectrum.", "The onsets share the error of HSE06's gap. In our tests on 27 semiconductors to which it gave under 1 eV, HSE06 missed the measured gap by 0.2 eV on average."]}, "run_times": {"this_property": ["r²SCAN single point, 2 runs (8 atoms): 14 s (30 k-points) and 31 s (126 k-points) on 4 vCPUs (Intel Xeon).", "HSE06 single point with band energies, 2 runs (8 atoms, 54 k-points): 34 s (bands at 5 k-points) and 59 s (bands at 9 k-points) on 16 vCPUs (Intel Xeon).", "r²SCAN+SOC single point with band energies (8 atoms, 48 k-points, with a search for the band edges over many further k-points): 27 s on 16 vCPUs (Intel Xeon).", "r²SCAN+SOC ground state and band symmetries (8 atoms, 4×4×4 k-mesh): 97 s on 16 vCPUs (Intel Xeon).", "r²SCAN+SOC single point with independent-particle optics (8 atoms, 126 k-points, 1,008-point k-mesh for the optics, 212 bands): 14 min on 16 vCPUs (Intel Xeon).", "r²SCAN single point with independent-particle optics (8 atoms, 126 k-points, 1,008-point k-mesh for the optics, 106 bands): 1.9 min on 16 vCPUs (Intel Xeon).", "r²SCAN single point with independent-particle optics (8 atoms, 96 k-points, 48-point k-mesh for the optics, 106 bands, k·p interpolation between the k-points): 1.7 min on 4 vCPUs (Intel Xeon).", "Together these used 5.5 vCPU-hours."]}}